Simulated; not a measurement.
{"subject": "Diffusion of one W adatom on W(110) with Sb in a quarter of its top layer", "series": ["Adatoms on W(110) with Sb in a quarter of its top layer, in which the adatom changes", "W adatoms on W(110), with a solute in a quarter of its top layer, in which the solute changes"], "substrate": "The cell has W₆₀Sb₄ and one adatom, in 10.95 × 10.95 Å at 109°, and is 22.2 Å high. It was cut from the bcc crystal (a = 3.162 Å in r²SCAN+rVV10), with close-packed rows along x, and its lowest 32 atoms are held. The added element's arrangement is a chosen model, p(2×2), and wasn't compared with others, such as mixed, clustered or misfitted ones. The clean slab was relaxed in each semilocal method, also from one random shake, after which it distorted by up to 0.36 Å in r²SCAN+rVV10 (which lowers the cell by 0.14 eV). Each method keeps its own lowest structure, and the others' began from r²SCAN+rVV10's. No other reconstruction was tried, whatever the real face does.", "method": {"r²SCAN+rVV10": "Plane-wave PAW in the DFT code, with a cutoff of 450 eV (the middle of a smooth one), 3 × 3 k-points centred on Γ, Gaussian smearing of 0.15 eV extrapolated to zero, and a dipole correction. Spin is collinear, with a free moment. Each site and saddle is converged to 0.03 eV/Å on DFT's own forces, and each saddle's DFT curvature along its path is negative or nearly zero, unless a doubt says otherwise. Forces had an SCF tolerance of 1e-6 eV an atom, which is looser than the default. Each energy had the default, and the program's search for lower electronic states.", "PBEsol": "Converged in the same way at its own lattice constant (-0.2%), with a cutoff of 420 eV. Its points began at r²SCAN+rVV10's, and it had no search of its own for other sites or paths.", "RPBE": "Converged in the same way at its own lattice constant (+1.1%), with a cutoff of 420 eV. Its points began at r²SCAN+rVV10's, and it had no search of its own for other sites or paths.", "search": "The learned potential PET-MAD-S v1.6.0 and then PET-OMAD-S v1.0.0, corrected to this case's 65 r²SCAN+rVV10 points, proposed the structures. From 15 unlike places it found 6 sites and traced 25 paths between sites, and 5 exchanges with one surface atom, of which DFT followed the lowest if it came within about 0.6 eV of the hops. Every energy here is DFT's, but which sites a saddle joins, and the stability of each point in other directions, rest on that corrected potential.", "left_out": "The energies have no zero-point or thermal part, and no spin–orbit coupling. The cell is neutral, and the surface has no defects but those named."}, "known_errors": ["No measurement on a strained, capped, alloyed or partly covered metal was compared. Against 87 measured barriers on flat faces, mostly of metals, r²SCAN+rVV10's median error is 26% (0.08 eV), more often too high than too low, which misses our mark of 20%. Between cases that share an adatom or a substrate and differ by over 0.1 eV, it has the right order in 169 of 186 pairs, with a mean error of 47% of the mean difference. The measurements have errors too, and those of different laboratories sometimes differ severalfold. On the 67 that all three have, the median errors are 25% in r²SCAN+rVV10, 26% in PBEsol and 19% in RPBE.", "Against 26 measured adsorption energies of metal atoms, nearly all on metals, r²SCAN+rVV10's median error is 26% (0.53 eV; always guessing the measured median gives 15%), and it binds too strongly in 21. That misses our mark of 10%.", "A harder search from other starts, begun on another potential, was made for 24 random cases of this sort. It changed none of 31 barriers by over 0.03 eV, and 2 more had a value in only one of the searches. Rearranged structures are only met by chance, and it met one over 0.1 eV below the usual search's lowest in 1 of those cases. In one its lowest site was 1.6 eV (20%) higher.", "In 15 random cases on flat metals, two more layers with a finer k-mesh and more vacuum changed barriers by a mean of 0.01 eV (2% of their mean size) and at most 0.03 eV, and adsorption energies by a mean of 0.04 eV (1% or less of their mean size) and at most 0.14 eV. In 1 case the larger cell gave no barrier. In one more the two cells' lowest sites were unlike structures, 2.8 eV apart.", "In 11 random cases on flat metals, a wider cell changed barriers by a mean of 0.01 eV (3% of their mean size) and at most 0.07 eV, and adsorption energies by a mean of 0.04 eV (1% of their mean size) and at most 0.11 eV. In one more the two cells' lowest sites were unlike structures, 1.1 eV apart."], "meanings": "An adsorption energy is from the clean slab and the free atom, and is negative where the atom binds. A barrier for hopping is the highest saddle on the lowest route that was found from the adatom's lowest site to a copy of it, less that site's energy. A structure counts as rearranged, and not as a site, if an atom of the slab has left its place, or if the adatom lies over 2 Å below where it would touch the slab from above (by covalent radii). In an exchange the adatom takes a surface atom's place, and that atom becomes the adatom. Its barrier also counts from the lowest site.", "doubts": ["Some of these results are doubtful; see the notes after them."], "energies_eV": {"barrier for hopping, in the easiest direction": {"r²SCAN+rVV10": 1.269, "PBEsol": 1.296, "RPBE": 1.225}, "barrier for exchange with a surface atom": {"r²SCAN+rVV10": 0.19, "PBEsol": 0.208, "RPBE": 0.201}, "adsorption energy": {"r²SCAN+rVV10": -5.692, "PBEsol": -6.493, "RPBE": -5.345}, "energy after an exchange, from the adatom's lowest site": {"r²SCAN+rVV10": -3.792}, "adsorption energy in the rearranged structure": {"r²SCAN+rVV10": -9.979}}, "agreement_between_methods": ["The barrier for hopping spans 0.071 eV among these 3 methods, or 6% of their mean size.", "The adsorption energy spans 1.148 eV among these 3 methods, or 20% of their mean size.", "Of the easiest hop and exchange, exchange is lower in r²SCAN+rVV10, PBEsol and RPBE.", "They agree on the sign of each energy that more than one of them gives."], "routes_in_r²SCAN+rVV10": {"barrier for hopping, in the easiest direction": "Routes of this height span the whole plane. On the corrected potential one of them has 5 moves, of 2.2, 3.0, 0.2, 3.0 and 2.2 Å, and advances by (-7.3, 5.2) Å. A move of under 0.3 Å is the surface's own rearrangement, such as a dimer's flip.", "barrier for exchange with a surface atom": "On the corrected potential the Sb atom that is pushed out ends 3.4 Å from where the adatom was."}, "sites_and_saddles_in_r²SCAN+rVV10": {"lowest site": {"nearest_neighbours_A": "1 W at 2.46, 2 W at 2.54, 1 Sb at 2.69", "height_over_the_clean_slab's_outermost_atom_A": 0.81, "most_displaced_atom_of_the_slab": "Sb, by 0.93 Å, with its neighbours 1 W at 2.69, 2 W at 2.82, 1 W at 2.84, 2 W at 3.06 Å", "adatom's_Bader_charge_e": -0.16, "adatom's_Hirshfeld_moment_muB": 0.0, "change_in_the_work_function_eV": -0.29, "atoms_around_the_adatom_A": "W 0.00 0.00 0.00; W -0.95 -1.35 -1.82; W -1.13 1.49 -1.71; W 1.79 -0.57 -1.71; Sb 1.54 2.17 -0.37; W 0.14 0.19 -3.96"}, "saddle of the hop": {"energy_over_the_lowest_site_eV": 1.269, "nearest_neighbours_A": "1 W at 2.37, 1 W at 2.55", "height_over_the_clean_slab's_outermost_atom_A": 0.68, "most_displaced_atom_of_the_slab": "Sb, by 1.21 Å, with its neighbours 1 W at 2.65, 1 W at 2.69, 1 W at 2.82, 1 W at 2.85, 1 W at 2.99, 1 W at 3.00, 1 W at 3.05 Å", "adatom's_Bader_charge_e": 0.0, "adatom's_Hirshfeld_moment_muB": 0.74, "cell's_moment_muB": 0.74, "change_in_the_work_function_eV": -0.13, "adatom's_rough_share_of_the_motion_along_the_path": 0.71, "atoms_around_the_adatom_A": "W 0.00 0.00 0.00; W -1.63 -0.24 -1.71; W 0.34 1.98 -1.57; Sb 2.39 -0.23 -1.14; W -0.71 -2.73 -1.68; Sb -3.73 0.33 0.02; W -2.38 2.38 -1.65; W 1.97 -2.96 -1.68; W -0.62 1.07 -3.87; W 0.24 -1.49 -3.81"}, "saddle of the exchange": {"energy_over_the_lowest_site_eV": 0.19, "nearest_neighbours_A": "1 W at 2.49, 1 W at 2.50, 1 W at 2.54, 1 Sb at 2.66", "height_over_the_clean_slab's_outermost_atom_A": 0.6, "most_displaced_atom_of_the_slab": "Sb, by 1.19 Å, with its neighbours 1 W at 2.66, 1 W at 2.74, 1 W at 2.78, 1 W at 2.87 Å", "adatom's_Bader_charge_e": -0.15, "adatom's_Hirshfeld_moment_muB": 0.0, "change_in_the_work_function_eV": -0.18, "adatom's_rough_share_of_the_motion_along_the_path": 0.37, "atoms_around_the_adatom_A": "W 0.00 0.00 0.00; W 1.16 1.47 -1.63; W -1.64 1.05 -1.57; W 1.49 -1.36 -1.54; Sb -1.40 -2.26 -0.03; W 0.07 -0.08 -3.74"}, "end of the exchange": {"energy_over_the_lowest_site_eV": -3.792, "nearest_neighbours_A": "2 W at 2.68, 1 W at 2.69, 1 Sb at 2.70, 2 W at 2.71, 1 W at 2.76, 1 W at 3.10, 2 W at 3.11", "height_over_the_clean_slab's_outermost_atom_A": -0.95, "most_displaced_atom_of_the_slab": "Sb, by 1.97 Å, with its neighbours 1 W at 2.70, 1 W at 2.74, 2 W at 3.04 Å", "place": "in the place of the atom that it pushed out", "adatom's_Bader_charge_e": 0.06, "adatom's_Hirshfeld_moment_muB": 0.0, "change_in_the_work_function_eV": 0.2, "atoms_around_the_adatom_A": "W 0.00 0.00 0.00; W -0.92 2.51 -0.09; W 2.67 -0.03 -0.09; W 0.87 1.23 -2.23; Sb -0.98 -1.38 2.11; W -2.71 -0.07 -0.02; W 0.83 -2.58 -0.02; W -0.97 -1.37 -2.19; W 1.79 2.53 -0.07; W -1.85 1.20 -2.20; W 1.75 -1.34 -2.20; W -1.96 -2.78 -0.04"}, "other site 1": {"energy_over_the_lowest_site_eV": 0.0, "nearest_neighbours_A": "1 W at 2.46, 2 W at 2.54, 1 Sb at 2.68", "height_over_the_clean_slab's_outermost_atom_A": 0.81, "most_displaced_atom_of_the_slab": "Sb, by 1.27 Å, with its neighbours 1 W at 2.68, 2 W at 2.82, 1 W at 2.84, 2 W at 3.06 Å", "adatom's_Bader_charge_e": -0.16, "adatom's_Hirshfeld_moment_muB": 0.0, "change_in_the_work_function_eV": -0.29, "atoms_around_the_adatom_A": "W 0.00 0.00 0.00; W 0.95 1.35 -1.82; W 1.13 -1.50 -1.71; W -1.79 0.57 -1.71; Sb -1.54 -2.17 -0.38; W -0.14 -0.20 -3.96"}, "other site 2": {"energy_over_the_lowest_site_eV": 0.054, "place": "0.3 Å from a threefold site", "nearest_neighbours_A": "2 W at 2.47, 1 W at 2.62", "height_over_the_clean_slab's_outermost_atom_A": 0.86, "most_displaced_atom_of_the_slab": "Sb, by 0.37 Å", "adatom's_Bader_charge_e": -0.16, "adatom's_Hirshfeld_moment_muB": 0.0, "change_in_the_work_function_eV": -0.36, "atoms_around_the_adatom_A": "W 0.00 0.00 0.00; W -1.29 -1.01 -1.85; W 0.52 1.55 -1.85; W 1.52 -1.07 -1.85; Sb -2.23 1.59 -0.50; Sb -0.36 -3.72 -1.42; Sb 3.39 1.58 -1.42; W -0.39 0.28 -4.02"}, "other site 3": {"energy_over_the_lowest_site_eV": 0.053, "nearest_neighbours_A": "2 W at 2.47, 1 W at 2.62", "height_over_the_clean_slab's_outermost_atom_A": 0.85, "most_displaced_atom_of_the_slab": "Sb, by 0.91 Å, with its neighbours 1 W at 2.78, 1 W at 2.82, 1 W at 2.90, 1 W at 3.03, 1 W at 3.13 Å", "adatom's_Bader_charge_e": -0.16, "adatom's_Hirshfeld_moment_muB": 0.0, "change_in_the_work_function_eV": -0.36, "atoms_around_the_adatom_A": "W 0.00 0.00 0.00; W -1.29 -1.00 -1.85; W 0.54 1.55 -1.85; W 1.53 -1.07 -1.85; Sb -2.16 1.68 -0.49; Sb -0.36 -3.70 -1.41; Sb 3.41 1.58 -1.42; W -0.38 0.28 -4.02"}, "rearranged structure": {"energy_over_the_lowest_site_eV": -4.288, "nearest_neighbours_A": "1 W at 2.65, 1 W at 2.66, 1 W at 2.67, 1 W at 2.68, 1 W at 2.73, 1 Sb at 2.82, 1 W at 3.04, 1 W at 3.13, 1 W at 3.15", "height_over_the_clean_slab's_outermost_atom_A": -1.01, "most_displaced_atom_of_the_slab": "Sb, by 2.69 Å, with its neighbours 2 W at 2.82, 2 W at 2.83, 1 W at 3.07, 1 W at 3.11, 1 W at 3.13, 1 W at 3.21 Å", "adatom's_Bader_charge_e": 0.0, "adatom's_Hirshfeld_moment_muB": 0.0, "change_in_the_work_function_eV": 0.21, "atoms_around_the_adatom_A": "W 0.00 0.00 0.00; W -0.85 -1.30 -2.14; W -2.66 -0.01 0.08; W -0.80 2.55 -0.02; W 1.02 1.25 -2.14; W 0.96 -2.55 -0.01; Sb 2.77 -0.06 0.51; W -1.74 1.27 -2.15; W -1.78 -2.57 -0.01; W 1.89 -1.32 -2.14; W 1.93 2.59 -0.02"}}, "clean_surface": {"work_function_eV": {"r²SCAN+rVV10": 4.42, "PBEsol": 4.39, "RPBE": 4.19}}, "free_atom": {"moment_muB": {"r²SCAN+rVV10": 6.0, "PBEsol": 6.0, "RPBE": 6.0}, "note": "Each is that method's lowest state, while the real atom has 4 unpaired electrons (by ASE's table)."}, "notes_on_the_results": {"doubts": ["The search met a structure in which the atom has gone beneath the surface, or displaced or reacted with its atoms, and which is 4.29 eV lower in r²SCAN+rVV10. So any barriers are those of a metastable adatom, and the barrier to that structure, which wasn't calculated, may be lower.", "In r²SCAN+rVV10 a path between sites that is lower than the hop leads down into a rearranged structure, on the corrected potential. It wasn't counted as a hop, so the atom may well sink or react before it hops, and no rates are given.", "At the lowest site one of the slab's atoms has moved by 0.9 Å, so the adatom is partly embedded or the surface has buckled under it.", "At the other site 3 an atom far from the adatom has moved by 0.6 Å, so its energy probably depends on the cell's size."]}, "run_times": ["r²SCAN+rVV10 relaxation of a bulk metal in the DFT code (1 atoms): 9 s on 8 vCPUs (AMD EPYC).", "r²SCAN+rVV10 relaxation of a clean slab (64 atoms): 463 s on 16 vCPUs (AMD EPYC).", "search for sites and paths on the learned potential PET-MAD-S v1.6.0 (65 atoms): 1,393 s on 8 vCPUs (AMD EPYC).", "r²SCAN+rVV10 single points that steer the search in the DFT code, 18 runs (65 atoms): 122 to 508 s each on 16 vCPUs (AMD EPYC, AMD EPYC 9755, Intel Xeon, Intel Xeon 6975P-C).", "search for sites and paths on the learned potential PET-OMAD-S v1.0.0, corrected to the DFT points so far, 5 runs (65 atoms): 247 to 874 s each on 16 vCPUs (AMD EPYC, Intel Xeon).", "search for sites and paths on the learned potential PET-OMAD-S v1.0.0, corrected to the DFT points so far (65 atoms): 1,584 s on 8 vCPUs (Intel Xeon).", "r²SCAN+rVV10 points that settle a minimum, and its search for lower states, in the DFT code, 7 runs (65 atoms): 460 to 1,561 s each on 16 vCPUs (AMD EPYC, AMD EPYC 9755, Intel Xeon, Intel Xeon 6975P-C).", "r²SCAN+rVV10 points that settle a saddle, and its search for lower states, in the DFT code, 3 runs (65 atoms): 545 to 1,173 s each on 16 vCPUs (AMD EPYC, Intel Xeon).", "r²SCAN+rVV10 single point of a clean slab, with the search for lower states, in the DFT code (64 atoms): 1,216 s on 16 vCPUs (AMD EPYC 9755).", "r²SCAN+rVV10 states of a free atom in the DFT code (1 atoms): 31 s on 8 vCPUs (AMD EPYC).", "r²SCAN+rVV10 single points for the adatom's vibrations in the DFT code, 2 runs (65 atoms): 303 to 410 s each on 16 vCPUs (AMD EPYC).", "PBEsol relaxation of a bulk metal in the DFT code (1 atoms): 8 s on 8 vCPUs (AMD EPYC).", "PBEsol relaxation of a clean slab, 2 runs (64 atoms): 60 to 318 s each on 16 vCPUs (AMD EPYC 9755, Intel Xeon).", "PBEsol single point of a clean slab, with the search for lower states, in the DFT code (64 atoms): 196 s on 16 vCPUs (AMD EPYC).", "PBEsol states of a free atom in the DFT code (1 atoms): 13 s on 8 vCPUs (AMD EPYC).", "PBEsol points that settle a minimum, and its search for lower states, in the DFT code, 3 runs (65 atoms): 270 to 929 s each on 16 vCPUs (AMD EPYC, AMD EPYC 9755).", "PBEsol points that settle a saddle, and its search for lower states, in the DFT code, 2 runs (65 atoms): 502 to 1,757 s each on 16 vCPUs (AMD EPYC, Intel Xeon).", "RPBE relaxation of a bulk metal in the DFT code (1 atoms): 7 s on 8 vCPUs (AMD EPYC).", "RPBE relaxation of a clean slab, 2 runs (64 atoms): 36 to 433 s each on 16 vCPUs (AMD EPYC, Intel Xeon).", "RPBE single point of a clean slab, with the search for lower states, in the DFT code (64 atoms): 235 s on 16 vCPUs (AMD EPYC).", "RPBE states of a free atom in the DFT code (1 atoms): 13 s on 8 vCPUs (AMD EPYC).", "RPBE points that settle a minimum, and its search for lower states, in the DFT code, 3 runs (65 atoms): 430 to 1,290 s each on 16 vCPUs (AMD EPYC, AMD EPYC 9755, Intel Xeon).", "RPBE points that settle a saddle, and its search for lower states, in the DFT code, 2 runs (65 atoms): 513 to 707 s each on 16 vCPUs (AMD EPYC, Intel Xeon)."]}